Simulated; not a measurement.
{"formula": "BaAg2Al3", "space_group": "P6/mmm", "property": "plasma frequency and Fermi velocity", "method": {"name": "r²SCAN", "program": "The DFT code and BoltzTraP2 26.3.1", "known_error": "In our tests on 28 metals, its plasma frequencies missed the measured ones by 13% in the median and were mostly too high, most of all in the magnets Fe and FeSn, at 1.7 and 2.6 times the measured."}, "notes": ["BoltzTraP2 interpolated the bands from 840 irreducible k-points. The sums over the Fermi surface are at 300 K, without spin–orbit coupling. The plasma frequency is Drude's, unscreened. All electrons are taken to have one mean free path λ, which isn't calculated. Correlations that make electrons heavier are left out."], "values": {"plasma_frequency_eV": 5.02, "rms_fermi_velocity_1e5_m_per_s": 8.04, "resistivity_times_mean_free_path_1e-16_ohm_m2": 16.4, "lowest_plasma_frequency_eV": 4.93, "highest_plasma_frequency_eV": 5.2, "resistivity_times_mean_free_path_along_best_axis_1e-16_ohm_m2": 16.1, "resistivity_times_mean_free_path_along_worst_axis_1e-16_ohm_m2": 16.5}, "structure": {"cell": {"a": 5.779, "c": 4.458}, "sites": [["Ba", "1a", 0, 0, 0], ["Ag", "2c", "1/3", "2/3", 0], ["Al", "3g", 0.5, 0, 0.5]], "relaxed_in": "r²SCAN", "starting_structure": "a calculated one from the Alexandria database"}, "ground_state": {"method": "r²SCAN", "program": "dft", "energy_above_hull_meV_per_atom": 31, "magnetic_order": "none"}, "notes_on_the_results": {"notes": ["The plasma frequency is 4.93 eV in the ab plane and 5.20 along c, with a root mean square of 5.02. On their own k-mesh, these sums have 0.32 states per eV and atom at the Fermi level.", "The resistivity times λ is 16.5 × 10⁻¹⁶ Ω m² in the ab plane and 16.1 along c, with a harmonic mean of 16.4."]}, "run_times": {"this_property": ["r²SCAN single point with band energies, 2 runs (6 atoms, 441 k-points): 6 s (bands at 152 k-points) and 11 s (bands at 60 k-points) on 4 vCPUs (AMD EPYC).", "r²SCAN single point with band energies, 5 runs (6 atoms, 441 k-points): from 4 s (bands at 330 k-points) to 9 s (bands at 840 k-points) on 16 vCPUs (AMD EPYC), summing to 36 s.", "BoltzTraP2, band interpolation and Boltzmann transport, 4 runs (6 atoms): from 10 s (6 bands, 330 irreducible k-points) to 16 s (7 bands, 840 irreducible k-points) on 4 vCPUs (Intel Xeon), summing to 49 s.", "Together these used 14 vCPU-minutes."]}}